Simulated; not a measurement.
{"formula": "BaSi2", "space_group": "P6/mmm", "property": "surface energy and work function", "of": {"face": "(1 0 -1 1)", "termination": "Si, with Ba at 0.49 Å beneath it as cut"}, "method": {"name": "r²SCAN on a slab", "program": "dft", "known_error": "In our r²SCAN tests, work functions were 0.2 eV too low on average and up to 0.7 (37 faces of 16 crystals), and five elements' mean surface energies within 21% of measurement; compounds' are untested."}, "notes": ["The surface stress is rough: in our test on one face of a metal, it went from 0.8 to 1.9 N/m with the mesh and the thickness.", "The cut breaks 23.3 Ba–Si (3.50 Å), 7.8 Ba–Ba (4.13 Å) and 3.9 Si–Si (2.38 Å) bonds per nm², for the two new faces together.", "The slab is bare and stoichiometric. A learned potential (PET-OMat) chose its cut and starting positions, from which r²SCAN relaxed it, with its middle held. A reconstruction may have been missed, and no other thickness was tried.", "The remaining notes are on the crystal's structure and ground state.", "A real form can lie above another if it is made at high pressure or temperature. DFT can also misrank two forms, as r²SCAN puts rutile above anatase, and hcp Co above bcc."], "caution": "Some of these results are doubtful; see the notes after them.", "values": {"surface_energy_J_per_m2": 0.41, "work_function_eV": 3.12, "tensile_surface_stress_averaged_over_directions_N_per_m": 1.2, "outer_atoms_move_out_from_slab_middle_A": {"Si": -0.08}}, "structure": {"cell": {"a": 4.13, "c": 5.113}, "sites": [["Ba", "1a", 0, 0, 0], ["Si", "2d", "1/3", "2/3", 0.5]], "relaxed_in": "r²SCAN", "starting_structure": "a calculated one from the Materials Project", "slab": {"atoms": 15, "thickness_A": 14.7, "surface_cell": {"a": 4.13, "b": 6.57, "gamma": 71.7}}}, "ground_state": {"method": "r²SCAN", "program": "dft", "energy_above_hull_meV_per_atom": 63, "magnetic_order": "none"}, "notes_on_the_results": {"notes": ["Those differ slightly, which adds to the error of any difference between the runs, and can by itself fail a check.", "The remaining notes are on the crystal's structure and ground state.", "The crystal lies 63 meV per atom above another structure of this formula, one from the Materials Project in space group Pnma."]}, "run_times": {"this_property": ["The learned potential PET-OMat, first guess at the structure, which DFT may not use (3 atoms): 8 s on 4 vCPUs (Intel Xeon).", "The learned potential PET-OMat, screening and relaxations of candidate slabs, 3 runs (at most 112 atoms): from 24 s (1 face) to 2.3 min (12 faces) on 16 vCPUs (AMD EPYC), summing to 3.1 min.", "r²SCAN relaxation in a fixed cell, 2 runs (cell with vacuum): 18 s (15 atoms, 81 k-points, 6 steps) and 19 s (24 atoms, 36 k-points, 4 steps) on 16 vCPUs (AMD EPYC).", "r²SCAN single point, 4 runs: from 9 s (6 atoms, 1,456 k-points) to 19 s (24 atoms, 81 k-points, cell with vacuum) on 16 vCPUs, summing to 57 s.", "r²SCAN single point (3 atoms, 4,508 k-points): 1.7 min on 4 vCPUs (Intel Xeon).", "r²SCAN relaxation in a fixed cell (18 atoms, 54 k-points, cell with vacuum, 7 steps): 2.5 min on 16 vCPUs (AMD EPYC).", "r²SCAN single point (18 atoms, 112 k-points, cell with vacuum): 45 s on 16 vCPUs (AMD EPYC).", "Together these used 2.2 vCPU-hours.", "These runs were for 3 cuts of its faces together."]}}